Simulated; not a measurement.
{"series": "The Al-rich antiphase boundary on (2 1 0), with the vector 1/2[1 -1 1], in CsCl type conductors", "what_changes": "the conductor", "about": "These values are gathered from the members' own records, and the series may have further members that aren't given here. A pair of members is compared in the methods that have both. The methods disagree on it if two put it in opposite orders, each by more than any stated margin, and it's otherwise too close to tell if one is within that margin. Signs are counted likewise. A percentage is null where the mean size is within the margin. Agreement between methods doesn't show that they're right.", "quantities": [{"quantity": "the specific resistance at 300 K, in fΩ m²", "methods_and_checks": [{"for": ["CoAl (CsCl type), where it slid into another fault, of about [0.65 -0.8 0.5]"], "about": "A resistance is from the Landauer transmission, and leaves out the perfect crystals' ballistic one. We found no usable measurement of the resistance of a boundary or fault in such a compound. On elemental metals' clean boundaries this method missed its lab check, as in earlier studies, since real polycrystals resisted up to several times as much. These energies haven't been compared with measurements."}, {"for": ["IrAl (CsCl type), where it slid into another fault, of about [0.43 -0.36 0.5]", "NiAl (CsCl type), where it slid into another fault, of about [0.56 -0.63 0.5]", "OsAl (CsCl type), where it slid into another fault, of about [0.44 -0.38 0.5]", "RhAl (CsCl type), where it slid into another fault, of about [0.44 -0.38 0.5]", "RuAl (CsCl type), where it slid into another fault, of about [0.45 -0.41 0.5]"], "about": "Plane-wave DFT, of a sharp fault that r²SCAN relaxed. A resistance is from the Landauer transmission, and leaves out the perfect crystals' ballistic one. We found no usable measurement of the resistance of a boundary or fault in such a compound. On elemental metals' clean boundaries this method missed its lab check, as in earlier studies, since real polycrystals resisted up to several times as much. These energies haven't been compared with measurements."}], "members": [{"member": "CoAl (CsCl type), where it slid into another fault, of about [0.65 -0.8 0.5]"}, {"member": "IrAl (CsCl type), where it slid into another fault, of about [0.43 -0.36 0.5]", "note": "Its two sides slid by a further 0.5 Å, so its vector is now about [0.43 -0.36 0.5] in the conventional cell's three vectors, and its values aren't those of the ideal antiphase boundary.", "r²SCAN": 4.61, "PBEsol": 4.21, "LAK": 5.62, "PBEsol+SOC": 5.61}, {"member": "NiAl (CsCl type), where it slid into another fault, of about [0.56 -0.63 0.5]", "note": "Its two sides slid by a further 0.4 Å, so its vector is now about [0.56 -0.63 0.5] in the conventional cell's three vectors, and its values aren't those of the ideal antiphase boundary.", "r²SCAN": 0.212, "PBEsol": 0.205, "LAK": 0.219}, {"member": "OsAl (CsCl type), where it slid into another fault, of about [0.44 -0.38 0.5]", "note": "Its two sides slid by a further 0.4 Å, so its vector is now about [0.44 -0.38 0.5] in the conventional cell's three vectors, and its values aren't those of the ideal antiphase boundary.", "r²SCAN": 2.07, "PBEsol": 1.95, "LAK": 2.19, "PBEsol+SOC": 2.1}, {"member": "RhAl (CsCl type), where it slid into another fault, of about [0.44 -0.38 0.5]", "note": "Its two sides slid by a further 0.4 Å, so its vector is now about [0.44 -0.38 0.5] in the conventional cell's three vectors, and its values aren't those of the ideal antiphase boundary.", "r²SCAN": 1.72, "PBEsol": 1.69, "LAK": 1.81}, {"member": "RuAl (CsCl type), where it slid into another fault, of about [0.45 -0.41 0.5]", "note": "Its two sides slid by a further 0.3 Å, so its vector is now about [0.45 -0.41 0.5] in the conventional cell's three vectors, and its values aren't those of the ideal antiphase boundary.", "r²SCAN": 1.98, "PBEsol": 1.92, "LAK": 2.08}]}]}